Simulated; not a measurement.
{"material": "amorphous SiO₂/largely crystalline HfO₂ with an oxide layer of 50% Ca and 50% Pb", "family": "dipole layers between amorphous silica and largely crystalline hafnia", "design": {"dopant": "Ca", "codopant": "Pb", "share": 50}, "added_cations_1e14_per_cm2": {"Ca": 3.63, "Pb": 3.63}, "method": "Learned potentials made this structure. NEP89 quenched the two films, and PET-MAD relaxed them, and then, with every mass set to 25 u, melted the middle of the stack at 5000 K, held it at 3200 K for 4.5 ps, cooled it to 1400 K in 9 ps and then to 100 K, and relaxed it. r²SCAN at 500 eV (PAW, Γ point, dipole correction) then relaxed it for up to 12 steps, towards 0.12 eV/Å. Atoms tagged 0 stayed where the potentials put them, and those tagged 2 moved as one body. The undoped stacks' and crystalline oxides' values were calculated beforehand in the DFT code, with the same PAW files. A threshold shift is the vacuum step of a blank, which is the same stack with a layer of HfO₂, less this stack's.", "check_against_measurements": "This method missed its check: for six elements, differences between mean shifts were 0.32 V off, where 0.25 was allowed and predicting no change gives 0.44. That supports a large change's direction, and not its size. The other quantities are unchecked. No measured shift was compared for Ca. No measured shift was compared for Pb.", "limits": "There is no silicon channel, gate metal or fixed charge, and the layer was put at the interface by hand. The potentials have no explicit long-range electrostatics. PET-MAD's energies favour large dipoles more than r²SCAN's do, so it probably exaggerates differences between layers. The slab's free faces can set its gap. The melt's height is fixed by an assumed volume for each oxide, which the added thickness mostly repeats.", "note": "This is one small glass. Its step scatters from glass to glass by 0.6 to 1.2 V, depending on the layer, so only the mean of many is a prediction. A state's shares are as the DFT code divides it among the atoms, and another division would give other shares.", "zero_of_the_shifts": "The blank only adds HfO₂ to HfO₂, which should shift nothing, yet its vacuum step lies 0.26 ± 0.05 V from that of the stack with no layer, for an unknown cause. So the zero of these shifts is unsure by about that much, and those from the blank were mostly more negative than the measured ones.", "threshold_shift_of_all_cells_V": {"mean": -0.841, "standard_error": 0.073, "cells": 128, "mean_from_the_stack_with_no_layer": -0.576}, "r2SCAN": {"vacuum_step_hafnia_less_silica_eV": -0.433, "slab_gap_eV": 3.772, "highest_filled_state_shares": {"O": 0.95, "Si": 0.0, "Hf": 0.04, "Ca": 0.0, "Pb": 0.0}, "lowest_empty_state_shares": {"O": 0.41, "Si": 0.01, "Hf": 0.04, "Ca": 0.02, "Pb": 0.51}, "threshold_shift_V": -0.797, "largest_force_left_eV_per_angstrom": 0.084, "dopants": {"Ca": {"effective_coordination_number": 4.87, "oxygen_bond_angstrom": 2.356, "share_of_its_oxygens_on_Si": 0.2, "share_of_its_oxygens_on_Hf": 0.8}, "Pb": {"effective_coordination_number": 3.23, "oxygen_bond_angstrom": 2.35, "share_of_its_oxygens_on_Si": 0.55, "share_of_its_oxygens_on_Hf": 0.45}}, "Si_O_Si_bridges": 45, "oxygens_on_one_Si": 6, "O_O_bonds": 0}, "structure_from_the_learned_potentials": {"cell_angstrom": [10.5, 10.5, 29.0], "elements": "O Si O O Si Si O O O O O Si O Si O Si O O Si O O O O Si Si O Si O Si O Si O O O Si Si O O Si O O O Si O Si O Si Si Si O O O Si Si O O O Si O O O O O O O Si O O O O O O O O O Hf Hf O O O O O O O O Hf O O O O O O O Hf O O O O O O Hf Hf O O O O Hf O Hf Hf O O O Hf Hf O O O O Hf O O O Hf O Hf O O O Hf Hf Hf O Hf O Hf O Hf Hf Hf Hf O O Hf Ca O Pb O O O O O Ca Ca Pb O Ca Pb Pb O", "tags": "1000001100100110001011011011110010101011100100010011000011100010000010102122111222221221122212122111122111111221111212211121222222222211112211111111111111111111", "positions_angstrom": [[8.447, 9.085, 9.564], [5.124, 1.172, 6.162], [5.323, 3.706, 8.5], [8.865, 1.651, 5.865], [7.66, 2.62, 6.384], [10.136, 1.412, 6.835], [7.928, 0.274, 11.566], [4.06, 0.392, 10.117], [8.237, 4.099, 6.131], [4.528, 6.225, 8.506], [1.356, 6.282, 13.753], [8.641, 9.618, 7.992], [7.549, 8.554, 5.14], [4.789, 1.388, 11.087], [3.856, 2.648, 11.439], [0.167, 6.698, 8.526], [8.772, 8.165, 7.29], [3.753, 8.69, 8.967], [2.928, 10.032, 9.385], [9.89, 0.076, 7.713], [9.645, 4.337, 9.935], [5.456, 0.578, 12.342], [0.75, 8.021, 7.73], [9.509, 5.687, 10.793], [1.502, 10.287, 12.162], [2.434, 0.303, 8.025], [7.512, 8.038, 10.434], [8.122, 6.552, 10.814], [2.569, 3.5, 10.894], [3.258, 4.542, 9.891], [5.025, 7.752, 8.55], [9.002, 6.321, 5.321], [6.09, 1.925, 10.256], [10.246, 2.674, 7.863], [9.158, 1.252, 11.964], [6.013, 2.256, 8.697], [10.412, 0.241, 12.328], [3.163, 4.462, 7.102], [10.33, 2.901, 9.533], [1.881, 4.183, 12.187], [6.874, 8.567, 11.858], [3.552, 1.296, 5.781], [1.809, 5.321, 6.8], [2.387, 0.986, 12.751], [9.44, 5.14, 6.35], [1.423, 5.681, 8.353], [2.34, 0.419, 6.416], [0.808, 4.846, 13.223], [8.935, 7.883, 5.681], [7.305, 10.165, 7.267], [1.779, 9.904, 10.547], [8.612, 2.085, 13.229], [4.047, 4.688, 8.494], [1.264, 8.144, 6.18], [5.156, 1.198, 7.8], [0.493, 4.634, 6.08], [6.201, 7.814, 9.583], [6.809, 10.078, 12.459], [9.521, 1.892, 10.495], [9.471, 5.82, 7.827], [0.996, 1.225, 6.01], [10.416, 8.448, 5.277], [9.971, 5.349, 12.318], [2.024, 6.709, 5.934], [6.22, 2.295, 5.672], [6.49, 9.203, 6.219], [7.465, 2.416, 7.988], [5.609, 8.139, 7.074], [10.467, 6.844, 10.116], [2.268, 9.375, 5.893], [1.395, 2.786, 10.008], [5.518, 10.246, 5.484], [4.457, 5.063, 23.81], [0.303, 6.669, 18.088], [6.941, 10.311, 22.042], [8.416, 3.312, 23.429], [9.584, 6.645, 19.826], [5.689, 8.452, 20.184], [5.773, 6.799, 18.118], [1.691, 3.308, 22.044], [4.459, 8.56, 23.807], [6.938, 3.313, 22.047], [9.664, 3.32, 21.842], [4.459, 1.562, 23.807], [0.108, 3.798, 17.891], [5.826, 5.063, 22.337], [4.417, 10.314, 21.85], [5.25, 3.412, 18.009], [8.367, 5.904, 17.364], [1.692, 6.808, 22.046], [2.017, 1.556, 23.857], [9.711, 1.564, 23.796], [5.635, 1.669, 20.113], [0.578, 5.059, 22.329], [2.87, 6.894, 18.021], [7.271, 8.563, 23.858], [2.016, 5.056, 23.859], [7.944, 3.037, 18.516], [5.24, 10.353, 18.139], [7.766, 0.094, 18.653], [3.857, 10.452, 19.659], [0.581, 8.558, 22.326], [4.413, 6.814, 21.851], [7.485, 8.62, 16.564], [3.014, 1.764, 19.795], [2.745, 4.303, 16.842], [6.66, 8.854, 18.466], [0.434, 5.023, 20.173], [1.666, 5.096, 18.281], [0.582, 1.558, 22.326], [7.272, 1.561, 23.857], [8.45, 8.06, 19.028], [0.043, 9.179, 17.389], [9.3, 7.686, 16.921], [4.217, 3.26, 19.824], [2.017, 8.56, 23.857], [3.156, 8.489, 20.019], [6.94, 6.811, 22.047], [1.694, 10.309, 22.041], [9.663, 3.376, 19.65], [8.31, 5.116, 19.902], [5.62, 5.07, 20.144], [9.71, 5.064, 23.803], [6.553, 1.557, 18.151], [9.712, 8.56, 23.798], [8.417, 6.81, 23.43], [4.412, 3.317, 21.852], [9.664, 6.813, 21.842], [7.27, 5.061, 23.86], [3.162, 3.308, 23.436], [8.418, 10.31, 23.427], [5.829, 1.561, 22.335], [9.667, 10.312, 21.842], [3.164, 10.308, 23.433], [3.097, 4.975, 19.699], [4.572, 4.287, 16.044], [7.083, 1.527, 16.198], [4.305, 6.806, 19.657], [3.163, 6.808, 23.436], [5.83, 8.562, 22.335], [1.659, 8.451, 18.554], [6.976, 10.086, 14.044], [0.416, 8.373, 20.18], [6.882, 4.943, 18.408], [6.717, 6.713, 15.5], [4.545, 6.051, 15.062], [8.572, 0.072, 15.49], [1.655, 8.952, 13.083], [0.051, 1.715, 20.156], [4.326, 2.84, 14.77], [6.621, 4.547, 16.161], [9.318, 7.088, 15.06], [9.249, 4.14, 16.092], [6.37, 2.019, 14.144], [2.806, 7.439, 14.949], [0.438, 3.842, 14.41], [9.747, 10.257, 19.53], [10.156, 7.868, 13.095], [2.143, 1.984, 14.72], [2.461, 10.186, 18.255]]}, "structure_after_r2SCAN": {"cell_angstrom": [10.5, 10.5, 29.0], "elements": "O Si O O Si Si O O O O O Si O Si O Si O O Si O O O O Si Si O Si O Si O Si O O O Si Si O O Si O O O Si O Si O Si Si Si O O O Si Si O O O Si O O O O O O O Si O O O O O O O O O Hf Hf O O O O O O O O Hf O O O O O O O Hf O O O O O O Hf Hf O O O O Hf O Hf Hf O O O Hf Hf O O O O Hf O O O Hf O Hf O O O Hf Hf Hf O Hf O Hf O Hf Hf Hf Hf O O Hf Ca O Pb O O O O O Ca Ca Pb O Ca Pb Pb O", "tags": "1000001100100110001011011011110010101011100100010011000011100010000010102122111222221221122212122111122111111221111212211121222222222211112211111111111111111111", "positions_angstrom": [[8.444, 9.069, 9.555], [5.124, 1.172, 6.162], [5.323, 3.706, 8.5], [8.865, 1.651, 5.865], [7.66, 2.62, 6.384], [10.136, 1.412, 6.835], [8.026, 0.292, 11.507], [4.166, 0.375, 10.087], [8.237, 4.099, 6.131], [4.528, 6.225, 8.506], [1.536, 6.427, 13.458], [8.641, 9.618, 7.992], [7.549, 8.554, 5.14], [4.864, 1.381, 11.07], [3.953, 2.672, 11.343], [0.167, 6.698, 8.526], [8.772, 8.165, 7.29], [3.753, 8.69, 8.967], [2.979, 10.061, 9.383], [9.89, 0.076, 7.713], [9.67, 4.333, 9.935], [5.54, 0.586, 12.327], [0.75, 8.021, 7.73], [9.509, 5.687, 10.791], [1.651, 10.501, 12.177], [2.434, 0.303, 8.025], [7.512, 8.038, 10.45], [8.105, 6.53, 10.782], [2.617, 3.492, 10.88], [3.25, 4.568, 9.878], [5.025, 7.752, 8.55], [9.002, 6.321, 5.321], [6.169, 1.919, 10.245], [10.246, 2.674, 7.863], [9.258, 1.289, 11.822], [6.013, 2.256, 8.697], [10.528, 0.359, 12.279], [3.163, 4.462, 7.102], [10.38, 2.925, 9.496], [1.962, 4.158, 12.188], [6.972, 8.601, 11.911], [3.552, 1.296, 5.781], [1.809, 5.321, 6.8], [2.477, 1.231, 12.752], [9.44, 5.14, 6.35], [1.423, 5.681, 8.353], [2.34, 0.419, 6.416], [0.911, 4.978, 13.142], [8.935, 7.883, 5.681], [7.305, 10.165, 7.267], [1.86, 10.039, 10.565], [8.755, 2.227, 13.019], [4.047, 4.688, 8.494], [1.264, 8.144, 6.18], [5.156, 1.198, 7.8], [0.493, 4.634, 6.08], [6.163, 7.859, 9.638], [6.93, 10.142, 12.462], [9.561, 1.836, 10.328], [9.471, 5.82, 7.827], [0.996, 1.225, 6.01], [10.416, 8.448, 5.277], [10.012, 5.355, 12.291], [2.024, 6.709, 5.934], [6.22, 2.295, 5.672], [6.49, 9.203, 6.219], [7.465, 2.416, 7.988], [5.609, 8.139, 7.074], [10.462, 6.842, 10.101], [2.268, 9.375, 5.893], [1.433, 2.791, 9.996], [5.518, 10.246, 5.484], [5.0, 5.785, 23.484], [0.854, 7.387, 17.749], [7.485, 11.034, 21.716], [8.96, 4.034, 23.103], [10.11, 7.349, 19.507], [6.175, 9.218, 19.864], [6.291, 7.542, 17.841], [2.235, 4.031, 21.717], [5.002, 9.283, 23.48], [7.482, 4.035, 21.72], [10.207, 4.042, 21.516], [5.003, 2.284, 23.481], [0.643, 4.466, 17.604], [6.37, 5.785, 22.01], [4.96, 11.036, 21.523], [5.718, 4.102, 17.673], [8.94, 6.593, 17.159], [2.235, 7.53, 21.719], [2.56, 2.279, 23.531], [10.255, 2.286, 23.469], [6.199, 2.407, 19.782], [1.121, 5.781, 22.002], [3.412, 7.613, 17.718], [7.814, 9.285, 23.532], [2.559, 5.778, 23.532], [8.474, 3.789, 18.142], [5.791, 11.096, 17.798], [8.311, 0.857, 18.334], [4.408, 11.137, 19.327], [1.124, 9.28, 22.0], [4.956, 7.536, 21.525], [7.99, 9.288, 16.342], [3.561, 2.443, 19.48], [3.188, 5.186, 16.337], [7.22, 9.608, 18.195], [0.964, 5.743, 19.843], [2.155, 5.801, 17.935], [1.125, 2.28, 21.999], [7.815, 2.283, 23.53], [8.988, 8.802, 18.762], [0.545, 9.874, 17.058], [9.798, 8.358, 16.618], [4.737, 3.959, 19.519], [2.56, 9.282, 23.531], [3.659, 9.214, 19.7], [7.484, 7.534, 21.721], [2.237, 11.031, 21.714], [10.181, 4.095, 19.346], [8.818, 5.832, 19.639], [6.118, 5.787, 19.83], [10.253, 5.786, 23.476], [7.065, 2.288, 17.835], [10.255, 9.282, 23.472], [8.961, 7.532, 23.104], [4.955, 4.039, 21.526], [10.208, 7.535, 21.515], [7.813, 5.784, 23.534], [3.705, 4.03, 23.11], [8.961, 11.032, 23.101], [6.372, 2.283, 22.009], [10.211, 11.034, 21.515], [3.707, 11.03, 23.107], [3.612, 5.646, 19.309], [5.087, 4.926, 15.708], [7.635, 2.266, 15.864], [4.811, 7.531, 19.337], [3.707, 7.53, 23.11], [6.373, 9.284, 22.009], [2.189, 9.174, 18.209], [7.205, 10.278, 14.019], [0.958, 9.081, 19.846], [7.378, 5.716, 18.131], [7.114, 7.526, 15.143], [5.029, 6.636, 14.658], [9.062, 0.69, 15.127], [1.852, 9.179, 13.089], [0.564, 2.43, 19.827], [4.765, 3.389, 14.54], [7.097, 5.354, 15.934], [9.648, 7.842, 14.743], [9.427, 4.504, 16.009], [6.591, 2.265, 13.904], [3.006, 7.57, 14.801], [0.589, 4.067, 14.411], [10.278, 10.96, 19.215], [10.458, 8.07, 12.734], [2.544, 2.485, 14.672], [3.044, 10.884, 17.877]]}, "run_times": ["melt and quench of 2 cells with the learned potential PET-MAD, 64 runs (160 atoms): 2,418 to 5,605 s each on 4 vCPUs (AMD EPYC, Intel Xeon).", "r²SCAN relaxation, 128 runs (160 atoms): 101 to 1,026 s each on 16 vCPUs (AMD EPYC, Intel Xeon).", "HSE06 single point, 4 runs (160 atoms): 413 to 654 s each on 16 vCPUs (AMD EPYC)."]}